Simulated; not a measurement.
{"formula": "Cs3Sr2USe6", "space_group": "C2/m", "property": "refractive index and optical absorption", "method": {"name": "r²SCAN+rVV10 by independent particles, moved to HSE06's gap, without excitons, local fields, phonons or spin–orbit coupling", "program": "dft", "known_error": "We have no test on magnets, and in our tests on 54 other crystals with direct gaps over 1.2 eV, it missed the refractive index measured below the gap by 3% on average."}, "notes": ["In a magnet one shift for all transitions is crude, and those within an ion's own shell, which colour many such crystals, are missing. With uranium, spin–orbit coupling could lower the edge by anything from almost nothing to about 1.2 eV, and no value from this spectrum is corrected for that. If p, d or f levels of uranium form a band edge, spin–orbit coupling mixes them, which can brighten a weak or forbidden transition, though not one that parity forbids. r²SCAN+rVV10 misplaces the f levels of uranium, so the transitions from or to them are unreliable.", "Spin–orbit coupling, which is left out, splits a partly filled f shell, and may change the gap and this spectrum markedly.", "The onsets share the error of HSE06's gap. We have no test on such magnets, and in our tests on four magnetic dioxides of actinides HSE06 missed the measured gap by 0.3 eV on average.", "The remaining notes are on the crystal's structure and ground state.", "A partly filled 5f shell has several states in r²SCAN, and a calculation can end in one that is up to 0.1 eV per atom above the lowest, with another gap and another ranking of the magnetic orders.", "The ground state's moments on uranium are the spins alone, without the orbital moments that spin–orbit coupling brings. The real moments on uranium, and their order, may be quite different, or they may vanish.", "r²SCAN puts the filled 5f levels of uranium too high and the empty ones too low, so the real gap may be much wider than r²SCAN's.", "With spin–orbit coupling a gap in r²SCAN+rVV10 is usually too narrow, so it needn't be nearer the real one than the gap without.", "r²SCAN+rVV10 can choose the wrong magnetic order, or give one to a crystal that really has none."], "caution": "The crystal's structure or ground state is in some doubt; see the notes after the results.", "structure": {"cell": {"a": 7.648, "b": 13.207, "c": 8.641, "beta": 106.99}, "sites": [["Cs", "2a", 0, 0, 0], ["Cs", "4g", 0, 0.3232, 0], ["Sr", "4h", 0, 0.1656, 0.5], ["U", "2d", 0, 0.5, 0.5], ["Se", "4i", 0.2658, 0, 0.6951], ["Se", "8j", 0.2136, 0.3495, 0.6898]], "relaxed_in": "r²SCAN+rVV10", "starting_structure": "a calculated one from the Alexandria database"}, "values": {"refractive_index_at_long_wavelengths": 2.18, "electronic_permittivity": 4.75, "refractive_index_at_589_nm": 2.34, "refractive_index_at_589_nm_by_polarisation": {"perpendicular to the ab plane": 2.3, "at 3° from a": 2.36, "along b": 2.36}, "birefringence_at_long_wavelengths": 0.033, "birefringence_at_589_nm": 0.06, "abbe_number": null, "onset_of_direct_absorption_at_1_per_μm_eV": 2.65, "onset_above_band_gap_eV": 0.31, "onset_of_direct_absorption_at_10_per_μm_eV": 2.87, "direct_absorption_at_589_nm_per_μm": 0, "efficiency_of_an_ideal_solar_cell_0.5_μm_thick_by_direct_absorption_percent": 8.8}, "ground_state": {"method": "r²SCAN+rVV10", "program": "dft", "energy_above_hull_meV_per_atom": 0, "magnetic_order": "antiferromagnetic"}, "notes_on_the_results": {"notes": ["Every transition is moved up by 0.93 eV, which makes the least direct gap 2.37 eV, as in HSE06. The band gap in HSE06 is 2.34 eV, and without phonons nothing is absorbed between the two.", "The transition across r²SCAN+rVV10's least direct gap is forbidden or nearly so: its Kane energy 2|p|²/m is under 0.01 eV. The first transition at that point whose mean Kane energy is 1 eV or more lies 2.43 eV higher.", "The polarisations' onsets lie close together: their spread, from where one reaches 1 per μm to where all do, is 0.08 eV.", "Up to 9 eV, the mean ε₂, smoothed by 0.1 eV, has peaks of 2.6 at 3.3 eV, 4.3 at 4.9 eV, 4.3 at 5.6 eV and 6.0 at 8.3 eV.", "The mean index rises by 0.2197 from 656 to 486 nm, for an Abbe number of 6.1, which doesn't count, since the crystal absorbs at or near those wavelengths.", "Sunlight (AM1.5G) offers 8.4 mA/cm² above the band gap of 2.34 eV, of which a film 500 nm thick on a mirror, with no reflection at its front, absorbs 4.7. With only the radiative loss of a perfect absorber with that gap, a film's efficiency would be 8.8%.", "The remaining notes are on the crystal's structure and ground state.", "The spins lie 7.6 Å or more apart and hardly couple, so they would be paramagnetic at all but the lowest temperatures.", "The ground state's band edges weren't searched for again with spin–orbit coupling, so its gap with that may be too wide."]}, "run_times": {"this_property": ["HSE06 single point with band energies, 2 runs (24 atoms, 12 k-points, bands at 6 k-points, spin-polarised): 24 to 33 min each on 32 vCPUs (Intel Xeon).", "PBEsol+U single point, 2 runs (24 atoms, 4 k-points, spin-polarised): 41 s to 5.4 min each on 4 vCPUs (Intel Xeon).", "PBEsol+U search for the lowest filling of the orbitals (24 atoms, 4 k-points, spin-polarised, light settings): 3.0 min on 4 vCPUs (Intel Xeon).", "r²SCAN+rVV10 single point with independent-particle optics, 2 runs (24 atoms, 48 k-points, spin-polarised): 3.4 min (1 k-point for the optics, 84 empty bands) and 1.8 h (186 empty bands, k·p interpolation between the k-points) on 16 vCPUs (Intel Xeon).", "Together these used 62 vCPU-hours."]}}